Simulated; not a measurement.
{"reaction": "Cu(hfac)(NH3) → Cu(hfac) + NH3", "what": "Loss of NH3 from ammine(hexafluoroacetylacetonato)copper as a neutral molecule, in the gas", "ligands": {"hfac": "hexafluoroacetylacetonato", "NH3": "ammine"}, "about": "Each species is calculated as one uncharged molecule in vacuum, in its lowest form found, whatever its form in a real solid, liquid or vapour. Molecules are chosen to fill series, and some have never been made.", "series": ["Loss of L from Cu(hfac)L as a neutral molecule, in the gas", "Loss of NH3 from Cu(NH3)Z as a neutral molecule, in the gas"], "method": {"program": "The DFT code, in Gaussian basis sets, with all electrons and scalar relativity (X2C).", "structures": "Shapes, conformers and spins were searched with the learned potential OrbMol-v2. The lowest few of each spin were then relaxed in PBE0-D3(BJ), which also gave the harmonic vibrations. That used x2c-TZVPPall on C and H, and the energies' basis on other atoms.", "energies": "Single points on those structures, each with a search for lower electronic states, in x2c-TZVPPall (quadruple zeta from K on) with added diffuse functions, and with no counterpoise correction. Open shells are unrestricted, and so is a singlet where that lowers it. Each species has the spin that is lowest in ωB97M-V, which is the main method. ωB97M(2) is a double hybrid. Its second-order term can fail badly for a partly filled d shell, above all in the first row.", "CCSD(T)": "On restricted Hartree–Fock orbitals, in x2c-TZVPPall, plus MP2's change on going to x2c-QZVPPall with added diffuse functions. Hf to Hg instead have cc-pwCVTZ-PP and cc-pwCVQZ-PP, with core potentials. The valence is correlated, with any shells just under it, and the rest is frozen. It isn't extrapolated to a complete basis.", "thermal_terms": "An ideal gas at 1 bar, of rigid rotors with PBE0-D3(BJ)'s unscaled harmonic vibrations. The entropy of modes under about 100 cm⁻¹ is damped by Grimme's formula. Only one conformer counts, so entropies and free energies of floppy molecules are rough. All the methods share these terms, and the spin–orbit shift.", "charges_and_bond_orders": "Intrinsic charges and spin populations come from the DFT code's own form of intrinsic atomic orbitals, and bond orders are Wiberg–Mayer indices in similar orbitals.", "spin_orbit_coupling": "Only degenerate radicals' first-order lowering is counted, from their PBE0 orbitals, or for a free atom from the DFT code's built-in PBE atom."}, "check_against_measurements": "On 25 measured binding enthalpies of neutral ligands (mostly CO on transition metals, and amines and ethers on group 13), ωB97M-V is off by a mean of 13 kJ/mol (12%), and misses the marks that were set beforehand. Its changes between like molecules are 52% off, and 23 of the 27 clear ones have the right sign. The other methods' mean errors are PBE0-D3(BJ) 14% (a miss), r²SCAN-D4 17% (a miss), ωB97M(2) 27% (a miss), CCSD(T) 9.9% on 18. CCSD(T)'s leaves out 2 cases with a free Cu atom or opposed spins, withheld by a rule made after this check showed that such values can be far off.", "check_of_the_search": "Of 139 random reactions that were searched again, with 2.5 times the effort and other random starts, 0 of 263 species and 2 of 32 saddles came out over 4 kJ/mol lower. The largest fall in a barrier was 41 kJ/mol (13%). The reaction enthalpies moved by a mean of 0.1 kJ/mol (0.04%). That leaves out 1 whose repeat hadn't ended.", "products_less_reactants": {"enthalpy_at_298_K_kJ_per_mol": {"ωB97M-V": 132.7, "PBE0-D3(BJ)": 136.8, "r²SCAN-D4": 149.4, "ωB97M(2)": 146.1, "CCSD(T)": 141.8}, "agreement": "The 5 values agree on its sign. They span 17 kJ/mol, or 13% of ωB97M-V's.", "its_parts_kJ_per_mol": {"ωB97M-V electronic energy": 142.1, "spin–orbit shift": 0.0, "PBE0-D3(BJ) zero-point energy": -10.9, "heating to 298 K": 1.5}, "PBE0-D3(BJ)_entropy_at_298_K_J_per_mol_K": 129, "ωB97M-V_Gibbs_energy_at_1_bar_kJ_per_mol": {"298 K": 94, "500 K": 66, "700 K": 38}, "D3(BJ)_dispersion's_part_of_PBE0's_value_kJ_per_mol": 5.5}, "the_broken_bond_in_PBE0-D3(BJ)": {"ligand": "NH3", "distances_Å": {"Cu–N": 1.92}, "bond_order": 0.36, "relaxed_force_constant_N_per_m": 157, "ligand's_intrinsic_charge_e": 0.17, "ligand's_Bader_charge_e": 0.15, "electronic_energy_to_part_the_unrelaxed_fragments_kJ_per_mol": 172, "their_relaxation_afterwards_kJ_per_mol": {"the rest": -26, "the ligand": 0}}, "ceilings_on_the_rate": {"method": "A rough ceiling, as no path was searched: the equilibrium constant, times the rate at which the two products would rejoin if every collision of hard spheres 5 Å across did so, and at most kT/h. A barrier to rejoining, a change of spin or the need to line up makes the real rate lower, perhaps by powers of ten. It's the forward rate alone, in the high-pressure limit, so a small molecule at a reactor's pressure can be far slower, and a surface far faster. The rates aren't checked against measurements, and an error of 10 kJ/mol changes one 8-fold at 300 °C. The methods share their entropies, whose error can be tenfold too, and isn't in the spread.", "200 °C": {"log10_of_the_rate_per_s": {"ωB97M-V": 2.3, "PBE0-D3(BJ)": 1.8, "r²SCAN-D4": 0.4, "ωB97M(2)": 0.8, "CCSD(T)": 1.3}, "spread_across_methods_in_powers_of_ten": 1.8, "in_ωB97M-V": {"set_by": "the products' parting", "ΔH_kJ_per_mol": 131, "log10_of_the_prefactor_of_exp(−ΔH/RT)_per_s": 16.7}}, "300 °C": {"log10_of_the_rate_per_s": {"ωB97M-V": 4.9, "PBE0-D3(BJ)": 4.5, "r²SCAN-D4": 3.3, "ωB97M(2)": 3.6, "CCSD(T)": 4.0}, "spread_across_methods_in_powers_of_ten": 1.5, "in_ωB97M-V": {"set_by": "the products' parting", "ΔH_kJ_per_mol": 130, "log10_of_the_prefactor_of_exp(−ΔH/RT)_per_s": 16.7}}, "400 °C": {"log10_of_the_rate_per_s": {"ωB97M-V": 6.7, "PBE0-D3(BJ)": 6.3, "r²SCAN-D4": 5.4, "ωB97M(2)": 5.6, "CCSD(T)": 6.0}, "spread_across_methods_in_powers_of_ten": 1.3, "in_ωB97M-V": {"set_by": "the products' parting", "ΔH_kJ_per_mol": 129, "log10_of_the_prefactor_of_exp(−ΔH/RT)_per_s": 16.6}}}, "species": [{"species": "Cu(hfac)(NH3)", "name": "ammine(hexafluoroacetylacetonato)copper", "formula": "C5H4CuF6NO2", "spin": "singlet", "starts_relaxed": {"by the learned potential": 40, "by DFT, until clearly higher": 3}, "in_PBE0-D3(BJ)": {"bonds_to_the_centre": [{"ligand": "hfac", "count": 1, "binds": "by 2 of its 2 possible donor atoms", "distances_Å": {"Cu–O": [1.864, 2.184]}, "sum_of_those_bonds'_orders": 0.4, "ligand's_intrinsic_charge_e": -0.81}, {"ligand": "NH3", "count": 1, "distances_Å": {"Cu–N": 1.92}, "bond_order": 0.36, "relaxed_force_constant_N_per_m": 157, "ligand's_intrinsic_charge_e": 0.17}], "angles_degrees": {"N–Cu–O": [97, 170], "O–Cu–O": [93]}, "centre's_charge_e": {"intrinsic": 0.65, "Bader": 0.66}, "dipole_moment_D": 7.19, "highest_filled_level_eV": -6.1, "orbital_gap_eV": 4.14, "zero_point_energy_kJ_per_mol": 277.9, "entropy_at_298_K_J_per_mol_K": 539, "strongest_harmonic_infrared_bands_[cm⁻¹,km/mol]": [[1185, 664], [1219, 418], [1231, 406], [1282, 402], [1590, 396]], "atoms_Å": "Cu 0.000 0.000 0.000; F 0.997 3.987 1.883; C 2.046 3.321 1.396; F 3.078 3.540 2.214; F 2.352 3.852 0.210; C 1.703 1.830 1.238; O 0.729 1.651 0.463; C 2.471 0.909 1.933; C 2.266 -0.481 1.879; C 3.210 -1.371 2.716; F 2.503 -2.083 3.599; F 4.131 -0.684 3.397; F 3.853 -2.231 1.922; O 1.414 -1.111 1.239; H 3.271 1.282 2.550; N -0.968 -1.519 -0.664; H -1.948 -1.521 -0.405; H -0.537 -2.339 -0.249; H -0.925 -1.623 -1.671"}}, {"species": "Cu(hfac)", "name": "(hexafluoroacetylacetonato)copper", "formula": "C5HCuF6O2", "spin": "singlet", "spins_tried": ["singlet", "triplet"], "starts_relaxed": {"by the learned potential": 30, "by DFT, until clearly higher": 4}, "in_PBE0-D3(BJ)": {"bonds_to_the_centre": [{"ligand": "hfac", "count": 1, "binds": "by 2 of its 2 possible donor atoms", "distances_Å": {"Cu–O": [1.897, 1.897]}, "sum_of_those_bonds'_orders": 0.55, "ligand's_intrinsic_charge_e": -0.76}], "angles_degrees": {"O–Cu–O": [110]}, "centre's_charge_e": {"intrinsic": 0.76, "Bader": 0.74}, "dipole_moment_D": 2.57, "highest_filled_level_eV": -7.0, "orbital_gap_eV": 4.3, "zero_point_energy_kJ_per_mol": 176.5, "entropy_at_298_K_J_per_mol_K": 475, "strongest_harmonic_infrared_bands_[cm⁻¹,km/mol]": [[1197, 508], [1225, 279], [1237, 415], [1288, 374], [1522, 434]], "atoms_Å": "Cu 0.000 0.000 0.000; F -2.976 2.127 3.443; C -1.777 1.558 3.316; F -1.729 0.519 4.149; F -0.861 2.445 3.707; C -1.475 1.092 1.879; O -0.338 0.563 1.779; C -2.459 1.305 0.907; C -2.400 0.966 -0.449; C -3.621 1.309 -1.325; F -4.114 0.197 -1.870; F -3.256 2.127 -2.312; F -4.604 1.901 -0.646; O -1.486 0.406 -1.107; H -3.364 1.785 1.241"}}, {"species": "NH3", "name": "ammonia", "formula": "H3N", "smiles": "N", "spin": "singlet"}], "run_times": ["search over shapes, conformers and spins, with the learned potential OrbMol-v2, 3 runs (4 to 19 atoms): 11 to 160 s each on 4 vCPUs (AMD EPYC).", "PBE0-D3(BJ) relaxations and vibrations, in the DFT code, 2 runs (15 to 19 atoms): 491 to 770 s each on 8 vCPUs (AMD EPYC).", "single points in four functionals, with PBE0's charges and bond orders, in the DFT code, 2 runs (15 to 19 atoms): 235 to 517 s each on 8 vCPUs (AMD EPYC).", "PBE0-D3(BJ) relaxations and vibrations, in the DFT code (4 atoms): 7 s on 4 vCPUs (AMD EPYC).", "single points in four functionals, with PBE0's charges and bond orders, in the DFT code (4 atoms): 15 s on 4 vCPUs (AMD EPYC).", "CCSD(T) in a triple-zeta basis, and MP2 in a quadruple-zeta one, in the DFT code (19 atoms): 63 s on one H200.", "CCSD(T) in a triple-zeta basis, and MP2 in a quadruple-zeta one, in the DFT code (15 atoms): 38 s on one H100.", "CCSD(T) in a triple-zeta basis, and MP2 in a quadruple-zeta one, in the DFT code (4 atoms): 3 s on 4 vCPUs (AMD EPYC).", "PBE0-D3(BJ) single points of the two unrelaxed fragments, in the DFT code (15 atoms): 59 s on 8 vCPUs (AMD EPYC)."]}